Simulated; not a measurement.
{"formula": "Sr2NiIr3As4", "space_group": "P-4m2", "property": "optical response and colour of a metal", "method": {"name": "r²SCAN", "program": "dft", "known_error": "In our tests on 21 metals, its reflectance near 633 nm missed the measured one by 4 percentage points in the median, but by 19 to 28 in copper, TiN and AuAl₂, and in an earlier test by 38 in VN."}, "notes": ["The spectrum is that of independent particles, without local fields or spin–orbit coupling. The free electrons' damping isn't calculated, but taken as 0.1 eV. The transitions between bands are smeared by 0.1 eV, and their lifetimes, which would smooth peaks and dips, are left out.", "A reflectance is a flat surface's at normal incidence, and the colour is that of its mirror reflection in daylight. They and ε are means over polarisations. The film is free-standing and has that mean ε, and the sunlight is AM1.5G. The sphere is far smaller than the wavelength, and a value for a range is a mean over photon energy.", "The lowest plasmon is taken as the first energy at which ε₁ rises through zero with an ε₂ under 2, or under 5 if that zero is sharp. The strongest peak of energy loss can lie far higher. Over 8 eV ε₁ often grazes zero, so the plasmon can be many eV wide, and another zero could have counted. Its energy hasn't been tested against measurement."], "structure": {"cell": {"a": 4.374, "c": 9.755}, "sites": [["Sr", "2g", 0, 0.5, 0.2533], ["Ni", "1a", 0, 0, 0], ["Ir", "1b", 0.5, 0.5, 0], ["Ir", "2g", 0, 0.5, 0.6167], ["As", "1c", 0.5, 0.5, 0.5], ["As", "1d", 0, 0, 0.5], ["As", "2g", 0, 0.5, 0.8738]], "relaxed_in": "r²SCAN", "starting_structure": "a calculated one from the Alexandria database"}, "values": {"unscreened_plasma_energy_of_free_electrons_eV": 3.92, "least_unscreened_plasma_energy_over_polarisations_eV": 2.37, "polarisation_of_plasmon_and_onset": "across c", "lowest_plasmon_eV": 16.91, "interband_onset_eV": null, "reflectance_percent": {"450 nm": 41, "550 nm": 43, "633 nm": 51, "650 nm": 53}, "permittivity_at_633_nm": {"ε1": -3.6, "ε2": 10}, "interband_ε2": {"0.5 eV": 61, "0.75 eV": 49, "1 eV": 30, "1.25 eV": 25, "1.5 eV": 19, "2 eV": 9.7, "3 eV": 7.6, "5 eV": 6.8}, "plasmonic_quality_−ε1/ε2_at_633_nm": 0.36, "colour_CIELAB": {"L*": 72, "a*": 4, "b*": 5, "C*": 7}, "sunlight_absorbed_by_an_opaque_piece_percent": 43, "daylight_through_a_10_nm_film_percent": 42, "width_of_hyperbolic_range_eV": 0.0, "absorption_of_a_small_sphere_in_water_um2_per_um3": {"400 to 700 nm": 25, "700 to 1350 nm": 6.7}, "mean_interband_ε2_from_800_to_2500_nm": 36}, "ground_state": {"method": "r²SCAN", "program": "dft", "energy_above_hull_meV_per_atom": 81, "magnetic_order": "none"}, "notes_on_the_results": {"notes": ["The free electrons' plasma energy is 3.92 eV (4.5 across c and 2.4 along c). The plasmon is given for light polarised across c, where the crystal conducts best. That polarisation's ε₁ first rises through zero at 2.16 eV, but with an ε₂ of 9.3 that is too damped to count as a plasmon. The lowest zero that is sharp, or has little loss, is the plasmon at 16.91 eV.", "Up to 8 eV, the mean ε₂ of the transitions between bands has a local peak of 8.8 at 6.5 eV. For light polarised across c, the ε₂ of the transitions between bands is already over 1 at 0.3 eV, the lowest energy that is looked at, so no onset is given. A clear window, in which it stays under 1 just above the plasmon, is looked for only where the plasmon lies under 5 eV.", "At 633 nm, by axis, ε is −2.2 + 9.7i across c and −6.3 + 11i along c. Depending on the polarisation, it reflects 47% across c and 59% along c, a contrast of 12 points.", "Between 0.5 and 5 eV, a small sphere of it in water absorbs with its most prominent peak at 3.47 eV, where its cross-section for each volume is 36 μm² per μm³ and ε is 1.1 + 6.9i for the polarisation that absorbs most. The sphere's plasmon needs ε₁ near −3.5 and a small ε₂.", "From 6.97 eV to 8 eV, the highest that is looked at, ε₁ is negative for one polarisation and positive for another, and that is the widest of several such stretches. But to count as hyperbolic it has to be larger in size than ε₂ in both, and no such range is 0.05 eV wide. Within that stretch it comes nearest at 7.88 eV, where ε is −2.2 + 7.3i across c and 2.1 + 7.0i along c."]}, "run_times": {"this_property": ["r²SCAN single point with independent-particle optics (10 atoms, 294 k-points, 147-point k-mesh for the optics, 163 bands, k·p interpolation between the k-points): 93 s on 4 vCPUs (AMD EPYC)."]}}